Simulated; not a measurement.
{"material": "amorphous Si₂N₂O", "defect": "H in place of O", "method": "These results are calculated by density functional theory, in the hybrid HSE06 unless a key names another functional. The film is modelled by 6 periodic cells, with no surface, which were chosen from 32 for a low energy, a wide gap and few dangling bonds. First the learned potential PET-MAD-S 1.6 quenched 1 from the melt at about 60 K/ps, with springs to keep hot anions from pairing; learned NEP potentials quenched 5 from the melt at about 4 K/ps and a chosen density, with springs against gas molecules, and the learned PET-MAD-S 1.6 annealed those. r²SCAN then aged each by keeping whichever of over 100 local disturbances lowered it, and r²SCAN+rVV10 relaxed it to zero stress. Plain r²SCAN then relaxed its atoms once more. Each site is a random O atom of a cell. The film only relaxes about the defect, and isn't melted or annealed with it, so an impurity that was there during growth may be bonded otherwise. Our plane-wave PAW DFT code relaxed each charge at fixed volume and spin, first in r²SCAN (500 eV) from distorted starts and from the neighbouring charges' structures, and then in HSE06 (450 eV) from the best of those, at the k-point (¼, ¼, ¼), with Γ too for the band edges. Spin–orbit coupling and zero-point motion are left out. Charged cells have Kumagai and Oba's correction, and vertical levels that of Gake et al., both in our own code, with the film's dielectric constants from perturbation theory in r²SCAN, at Γ in one to three of its cells.", "known_error": "In our tests, mostly on vacancies, H and main-group guests in oxides and nitrides, a site's thermodynamic level in HSE06 moved by 0.05 eV in VASP at the same structures (root mean square), by 0.2 in a cell four times as large, and by 0.2 with 60% more starts, which moved a mean of six sites by 0.1. Most hardly moved, and a few by 1 eV or more. Those starts moved HSE06's vertical levels by 0.4 eV, and formation energies in both HSE06 and r²SCAN by 0.2, apart from two sites in Si₃N₄. Where we compared them, HSE06's gaps of such cells lay from about 1.5 eV under measured ones (SiO₂ and AlN) to about 1 over (Nb₂O₅), so whether a level near an edge is in a real film's gap isn't settled.", "check_against_measurements": "We found no measured level of an identified defect in an amorphous nitride. In HSE06, eleven vertical levels in amorphous oxides were 0.9 eV from measured absorption, photoemission and detrapping energies (root mean square), which misses our bar of 0.6, though an absorption also has the attraction that these leave out. The error in a change was 1.2 eV, against 2.1 for predicting none. HSE06's thermodynamic levels in two silicate glasses failed against redox potentials in melts: under 80% of pairs were in order, and changes were worse than predicting none. A melt compensates each charge and these cells don't, and the errors follow the defect's charge, by about 1 eV for each unit.", "definitions": "A level is the Fermi level at which two relaxed charges are equal in energy, whatever barrier lies between them. A vertical level keeps the atoms of its first charge, and has no attraction between electron and hole. Each method's edges are its own highest filled and lowest empty levels of the same cell with nothing added. They can be tail states, and they and the film's own traps can lie on the miscoordinated atoms that a fast quench leaves. U is the level at which a charge gains an electron less that at which it loses one. It is given only at sites where every carrier is on or beside the defect, so its mean needn't be the difference of the mean levels. A carrier counts as spread if under about half of it lies in a sphere of 15 atoms' volume. So small a cell can't hold a shallow, hydrogen-like state. A state with no unpaired electron is spin-restricted. Each method has its own state of each charge, which is the lowest that it found, except that one with a spread carrier has to be 0.7 eV lower to count, and one with a carrier trapped elsewhere 0.5 eV. Charges that weren't tried can be lower, as the film itself can trap further carriers. A bond is any contact within 0.45 Å of the covalent radii's sum that no third atom bridges at over 80°. Formation energies have the Fermi level at the method's own valence edge, and exchange atoms with H₂ molecules and O₂ molecules. They leave out what the glass itself gained, where undoing the defect shows a gain. An atom's spin or share is that in its Voronoi cell.", "charges_tried": ["+1", "0", "−1"], "site": "6 of 6", "place_angstrom": [10.0, 8.79, 0.72], "bonds_of_the_O_that_was_there_in_r2scan": "Si at 1.63, Si at 1.67 Å", "the_host_cells_atoms_by_number_of_bonds_in_r2scan": {"N": {"3": 44}, "O": {"2": 20, "3": 2}, "Si": {"4": 42, "5": 2}}, "structure_before_relaxing_made_from_the_r2scan_host": {"lattice_angstrom": [[10.602, 0.083, -0.054], [0.084, 11.062, -0.032], [-0.054, -0.032, 10.816]], "positions_angstrom": {"N1": [1.18, 4.73, 6.43], "N2": [1.58, 5.72, 3.87], "N3": [7.95, 3.45, 2.6], "N4": [6.39, 2.63, 0.89], "N5": [0.71, 10.54, 4.69], "N6": [7.68, 6.04, 6.36], "N7": [5.09, 1.87, 3.32], "N8": [0.5, 0.35, 10.41], "N9": [1.75, 10.67, 7.6], "N10": [3.73, 3.99, 5.15], "N11": [10.57, 3.55, 3.62], "N12": [10.17, 7.51, 6.52], "N13": [0.47, 1.92, 6.33], "N14": [1.13, 6.64, 10.46], "N15": [5.77, 1.3, 9.47], "N16": [9.42, 2.08, 1.14], "N17": [5.32, 9.5, 9.59], "N18": [10.58, 5.58, 1.64], "N19": [3.13, 9.51, 5.32], "N20": [6.38, 7.42, 2.72], "N21": [7.07, 0.59, 7.64], "N22": [2.62, 10.17, 10.61], "N23": [6.09, 7.38, 8.45], "N24": [8.04, 8.15, 4.47], "N25": [5.72, 9.97, 3.44], "N26": [0.22, 8.9, 9.09], "N27": [7.38, 8.5, 0.16], "N28": [8.34, 10.9, 10.56], "N29": [8.08, 9.09, 7.98], "N30": [3.73, 8.57, 7.42], "N31": [8.54, 4.3, 10.58], "N32": [3.04, 10.73, 2.77], "N33": [9.77, 10.49, 6.89], "N34": [2.86, 6.34, 1.61], "N35": [1.71, 4.02, 0.22], "N36": [4.87, 0.29, 1.04], "N37": [4.46, 8.61, 1.33], "N38": [9.27, 6.07, 4.09], "N39": [8.59, 10.11, 2.65], "N40": [3.58, 7.42, 9.87], "N41": [3.68, 2.65, 10.72], "N42": [8.71, 1.93, 9.42], "N43": [9.44, 1.37, 3.97], "N44": [8.12, 6.32, 1.61], "O45": [0.46, 10.69, 2.09], "O46": [4.87, 2.58, 7.28], "O47": [5.35, 7.4, 5.78], "O48": [2.03, 2.79, 8.4], "O49": [5.41, 4.29, 3.02], "O50": [7.57, 10.56, 5.29], "O51": [3.0, 5.02, 9.05], "O52": [4.33, 0.14, 7.2], "O53": [5.16, 5.25, 7.16], "O54": [7.67, 3.92, 7.96], "O55": [6.46, 3.69, 5.6], "O56": [5.51, 6.3, 0.45], "O57": [1.63, 7.01, 8.02], "O58": [2.65, 6.65, 5.86], "O59": [9.03, 3.58, 5.77], "O60": [1.61, 8.43, 3.27], "O61": [1.81, 1.58, 1.53], "O62": [2.93, 3.52, 2.62], "O63": [3.9, 7.56, 3.81], "O64": [10.26, 3.92, 8.35], "O65": [9.3, 6.73, 10.06], "Si66": [0.99, 6.46, 6.71], "Si67": [0.83, 3.27, 7.41], "Si68": [1.46, 5.56, 0.87], "Si69": [4.6, 0.22, 2.77], "Si70": [0.49, 0.11, 6.39], "Si71": [4.19, 3.35, 3.59], "Si72": [10.58, 5.25, 3.33], "Si73": [7.97, 6.9, 3.22], "Si74": [5.02, 3.87, 6.34], "Si75": [5.09, 8.48, 2.91], "Si76": [1.33, 10.3, 9.33], "Si77": [4.08, 7.1, 0.64], "Si78": [2.56, 2.9, 1.18], "Si79": [10.09, 2.6, 5.0], "Si80": [8.82, 3.58, 9.04], "Si81": [7.42, 0.81, 9.34], "Si82": [8.55, 9.61, 0.88], "Si83": [2.66, 3.58, 9.68], "Si84": [7.76, 4.31, 6.38], "Si85": [2.15, 9.88, 3.95], "Si86": [10.47, 7.86, 10.28], "Si87": [4.6, 8.18, 8.77], "Si88": [8.03, 3.11, 0.84], "Si89": [3.24, 10.12, 6.94], "Si90": [9.8, 8.94, 7.67], "Si91": [5.43, 1.14, 7.81], "Si92": [4.38, 9.95, 0.17], "Si93": [2.38, 5.04, 5.22], "Si94": [8.05, 10.49, 6.83], "Si95": [1.72, 11.09, 1.07], "Si96": [9.41, 2.57, 2.75], "Si97": [3.81, 7.97, 5.78], "Si98": [6.9, 8.67, 9.28], "Si99": [6.31, 2.99, 2.57], "Si100": [2.34, 6.48, 9.31], "Si101": [8.84, 7.02, 5.48], "Si102": [10.1, 10.91, 3.35], "Si103": [6.14, 6.57, 6.96], "Si104": [2.43, 7.05, 3.11], "Si105": [5.16, 1.74, 0.12], "Si106": [7.42, 9.69, 3.92], "Si107": [9.22, 5.72, 0.52], "Si108": [6.75, 7.16, 1.07], "Si109": [9.57, 1.02, 10.62], "H110": [10.0, 8.79, 0.72]}}, "gap_in_hse06_ev": 4.62, "gap_in_r2scan_ev": 3.67, "levels": [{"charges": "+1/0", "above_valence_edge_in_hse06_ev": 2.52, "below_conduction_edge_in_hse06_ev": 2.1, "above_valence_edge_in_r2scan_ev": 1.8, "notes_on_hse06": ["Here a carrier lies mainly on the film's atoms beyond the defect's first neighbours at charge 0, in a trap that the film has anyway or that the defect made."]}, {"charges": "0/−1", "above_valence_edge_in_hse06_ev": 1.37, "below_conduction_edge_in_hse06_ev": 3.25, "above_valence_edge_in_r2scan_ev": 0.83, "notes_on_hse06": ["Here a carrier lies mainly on the film's atoms beyond the defect's first neighbours at charge 0, in a trap that the film has anyway or that the defect made."]}, {"charges": "+1/−1", "above_valence_edge_in_hse06_ev": 1.94, "below_conduction_edge_in_hse06_ev": 2.68, "above_valence_edge_in_r2scan_ev": 1.31}], "states_in_hse06": [{"charge": "+1", "unpaired_electrons": 0, "lowest_of_the_charges_tried_at_fermi_levels": "below 1.94 eV", "formation_energy_in_hse06_ev": 2.71, "formation_energy_in_r2scan_ev": 3.47, "correction_included_in_hse06_ev": 0.19, "bonds_of_the_added_H": "Si at 1.48 Å", "unpaired_electrons_tried_in_either_method": [0], "starts": {"HSE06": 1, "r²SCAN": 9}, "largest_force_ev_per_angstrom": 0.047, "relaxed_positions_of_atoms_that_moved_over_0.15_angstrom": {"N14": [1.14, 6.38, 10.31], "O51": [3.13, 4.9, 9.07], "O65": [9.31, 6.9, 10.18], "Si82": [8.03, 9.95, 0.99], "Si86": [10.68, 7.79, 10.3], "Si100": [2.42, 6.34, 9.26], "H110": [10.76, 8.51, 0.79]}}, {"charge": "0", "unpaired_electrons": 1, "carriers": "some trapped elsewhere in the film", "formation_energy_in_hse06_ev": 5.23, "formation_energy_in_r2scan_ev": 5.27, "bonds_of_the_added_H": "Si at 1.47 Å", "shortest_new_or_shortened_unbridged_contacts_between_the_films_cations": ["Si86–Si107 at 2.34 Å"], "atoms_with_most_spin": [{"atom": "N32", "spin": 0.79, "from_the_added_atom_angstrom": 5.1, "bonds": "Si at 1.72, Si at 1.72 Å"}, {"atom": "N19", "spin": 0.11, "from_the_added_atom_angstrom": 6.1, "bonds": "Si at 1.70, Si at 1.73, Si at 1.76 Å"}], "other_minima": [{"uncorrected_energy_over_this_in_hse06_ev": 0.5, "unpaired_electrons": 1}, {"uncorrected_energy_over_this_in_hse06_ev": 0.59, "unpaired_electrons": 1, "carriers": "on or beside the defect"}], "unpaired_electrons_tried_in_either_method": [1], "starts": {"HSE06": 3, "r²SCAN": 14}, "largest_force_ev_per_angstrom": 0.026, "relaxed_positions_of_atoms_that_moved_over_0.15_angstrom": {"N1": [1.07, 4.7, 6.55], "N8": [0.27, 0.26, 10.23], "N9": [1.65, 10.53, 7.59], "N14": [1.2, 6.35, 10.32], "N15": [5.6, 1.22, 9.48], "N22": [2.46, 10.11, 10.57], "N26": [0.05, 8.66, 9.11], "N28": [8.17, 10.96, 10.54], "N31": [8.63, 4.43, 10.59], "N32": [3.24, 10.86, 3.33], "N42": [8.41, 2.1, 9.62], "O47": [5.51, 7.56, 5.82], "O51": [3.14, 4.89, 9.06], "O57": [1.73, 6.87, 7.86], "O58": [3.13, 6.47, 5.88], "O61": [1.92, 1.35, 1.49], "O62": [2.9, 3.32, 2.69], "O64": [10.27, 3.53, 8.4], "O65": [9.94, 6.14, 8.47], "Si66": [0.38, 6.22, 7.26], "Si69": [4.73, 0.27, 2.87], "Si76": [1.17, 10.08, 9.27], "Si81": [7.25, 0.86, 9.36], "Si86": [10.35, 7.12, 9.77], "Si93": [2.38, 5.13, 5.4], "Si95": [1.42, 11.09, 0.76], "Si100": [2.44, 6.34, 9.19], "Si107": [9.37, 5.84, 0.59], "Si109": [9.4, 1.05, 10.6], "H110": [9.82, 9.15, 0.68]}}, {"charge": "−1", "unpaired_electrons": 0, "carriers": "on or beside the defect", "lowest_of_the_charges_tried_at_fermi_levels": "above 1.94 eV", "formation_energy_in_hse06_ev": 6.59, "formation_energy_in_r2scan_ev": 6.1, "correction_included_in_hse06_ev": 0.19, "bonds_of_the_added_H": "Si at 1.47 Å", "shortest_new_or_shortened_unbridged_contacts_between_the_films_cations": ["Si86–Si107 at 2.35 Å"], "unpaired_electrons_tried_in_either_method": [0, 2], "starts": {"HSE06": 1, "r²SCAN": 29}, "largest_force_ev_per_angstrom": 0.037, "relaxed_positions_of_atoms_that_moved_over_0.15_angstrom": {"N1": [1.08, 4.72, 6.55], "N8": [0.31, 0.24, 10.32], "N9": [1.66, 10.54, 7.62], "N12": [10.11, 7.63, 6.45], "N14": [1.21, 6.41, 10.32], "N26": [0.06, 8.68, 9.12], "N28": [8.19, 10.96, 10.56], "N31": [8.63, 4.43, 10.6], "N32": [3.1, 10.74, 2.93], "N42": [8.48, 2.07, 9.59], "O47": [5.5, 7.56, 5.81], "O51": [3.14, 4.91, 9.03], "O57": [1.73, 6.88, 7.85], "O58": [3.13, 6.49, 5.87], "O62": [2.87, 3.39, 2.67], "O64": [10.29, 3.57, 8.41], "O65": [9.95, 6.16, 8.47], "Si66": [0.39, 6.23, 7.26], "Si76": [1.19, 10.11, 9.32], "Si86": [10.35, 7.15, 9.77], "Si93": [2.38, 5.15, 5.4], "Si95": [1.52, 11.07, 0.9], "Si100": [2.44, 6.37, 9.18], "Si107": [9.37, 5.85, 0.59], "H110": [9.81, 9.1, 0.71]}}]}